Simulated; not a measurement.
{"formula": "La2FeAl4Ge2", "space_group": "I4/mmm", "property": "magnetic ground state among collinear orders", "method": {"name": "r²SCAN", "program": "dft", "known_error": "On metals of V to Ni other than oxides and halides in our tests, it told rightly whether a magnet has a net moment or is an antiferromagnet in 82 of 96, made strong magnets' net moments 14% too large on average, and gave moments to 13 of 22 that have no magnetic order. Its competing phases and elements may have used any of our builds. Put on one zero, their energies agreed within 0.13 meV per atom in nine of ten, but about one magnetic run in fifty ended in another state."}, "notes": ["The moments are spins alone, and a site's is that within a sphere whose radius is about 0.4 of its atom's shortest bond.", "The polarisation is averaged over about 0.1 eV.", "Moments that are too large can reverse the polarisation's sign, as they do in iron.", "r²SCAN puts the magnetic metals Cr, Fe and Co too low in energy beside many of their compounds, so one that has been made can seem unstable, most of all where that element is among its competing phases.", "In our tests r²SCAN made most magnetic metals' net moments too large, a few by over half. A weak moment can be several times too large, and even a large one may not be real."], "caution": "Some of these results are doubtful; see the notes after them.", "structure": {"cell": {"a": 4.253, "c": 20.381}, "sites": [["La", "4e", 0, 0, 0.1823], ["Fe", "2a", 0, 0, 0], ["Al", "8g", 0, 0.5, 0.0629], ["Ge", "4e", 0, 0, 0.3461]], "relaxed_in": "r²SCAN", "starting_structure": "a guess, made by putting other elements into a structure that a learned potential had relaxed, and scaling its cell"}, "values": {"magnetic_order": "ferrimagnetic", "kind_of_order_is_decided_in_this_method": true, "net_moment_μB_per_formula_unit": 0.54, "magnetisation_T": 0.034, "site_moments_μB": {"La": [0.11, 0.07], "Fe": [1.47, -1.47]}, "spin_polarisation_at_fermi_level_percent": 3, "list_of_orders": [{"order": "the ground state's order (spins opposed in all of the Fe–Fe pairs at 4.24 Å and half at 10.64 Å)", "energy_meV_per_magnetic_atom": -47}, {"order": "parallel spins on Fe (1.0 μB on Fe)", "energy_meV_per_magnetic_atom": 0}, {"order": "spins opposed in none of the Fe–Fe pairs at 4.24 Å and all at 10.64 Å (1.0 μB on Fe)", "energy_meV_per_magnetic_atom": 31}, {"order": "spins opposed in half of the Fe–Fe pairs at 4.24 Å and half at 10.64 Å", "energy_meV_per_magnetic_atom": 52}]}, "ground_state": {"method": "r²SCAN", "program": "dft", "energy_above_hull_meV_per_atom": 65}, "notes_on_the_results": {"notes": ["By their coarse meshes of k-points, the list's energies can be several meV off.", "Spins are opposed in all of the Fe–Fe pairs at 4.25 Å and in none at 6.02 Å.", "This is the lowest state found from nine collinear starts. The list's distances and energies, per Fe, are from rougher runs with fewer k-points, on the structure relaxed from parallel spins. With the two compared states relaxed and with the full k-points, this state lies 57 meV per Fe below the state whose large Fe spins are parallel. The list leaves out the state without moments, which lies at +97."]}}